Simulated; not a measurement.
{"title": "A matched pair for the selective deposition of Al₂O₃: AlMe₃, with SiMe₂(NMe₂)₂ as the inhibitor, on Cu(111) and on Al₂O₃", "precursor": "AlMe₃ [trimethylaluminium]", "inhibitor": "SiMe₂(NMe₂)₂ [bis(dimethylamino)dimethylsilane]", "co-reactant": "H₂O [water]", "series": ["Selective deposition: AlMe₃ [trimethylaluminium], after each inhibitor, on two surfaces. The first is bare Cu(111), and the second is amorphous Al₂O₃ with 7.2 OH per nm²"], "method": "Plane-wave PAW DFT, on periodic slabs. Learned potentials quenched any glass and proposed the poses and paths, and r²SCAN+rVV10 refined the lowest, so it gives the structures, bond lengths and charges. The other functionals' energies are single points on those structures, with hybrids only where the slab has a gap. A lower pose or path may exist, and only a few sorts of first reaction were searched. On a layer those were up to three sorts at what is left of the surface, and one attack on the inhibitor.", "known_errors": "Such calculations failed our test of whether they predict a measured selectivity. A kinetic rule, which we fixed beforehand, turned their energies into a call of growth on one surface, on the other, or with no selectivity. It was right for 22 of 50 published cases (44%), where always saying “no selectivity” is right for 25. Of the 25 selective cases it got 6 and had 3 backwards, and it called 9 of the other 25 selective. Where all the functionals agreed it was right for 19 of 38. On 24 further cases it got 11, as does that same guess. This tests the slabs, the energies and that rule together, and says nothing of any one energy's accuracy. The simpler comparisons of rates that are given here weren't tested themselves, and neither they nor the methods' agreement should be read as a forecast of whether or where a film grows. Each surface is one small, ideal patch, which is taken to stay as it is. A rate is that of the most reactive site that was found, however scarce, so a face with few such sites can seem as reactive as one with many. Steps, grain boundaries, dirt, later reactions, the precursor's decomposition in the gas and the growth of nuclei are left out, so a ratio of first steps' rates isn't a film's selectivity. This method's transition states missed our check against measurements: r²SCAN+rVV10 put 18 of 19, mostly of small molecules on silicon and metals, lower against the gas than experiments do, and was off by 0.38 eV on average (76% of their mean size, or 3.7 decades in a rate at 250 °C), and rev-vdW-DF2 by 0.30 eV (59%). A second check judged r²SCAN+rVV10's mean errors by pass marks that we fixed beforehand. Its measurements are mostly of small molecules, and its desorptions mostly of weakly bound ones, near 200 K. The 55 free-energy barriers to desorption from metals were 22% off, mostly too high, which passes, but is no better than guessing one value for all (rev-vdW-DF2 was 30% off, mostly too low, and misses). Without Au and Ag r²SCAN+rVV10's error is 32%, which would miss. The 31 on bare oxides and graphite were 18% off, which passes (rev-vdW-DF2 was 29% off, and misses). The 20 prefactors of desorption were 1.5 decades off, mostly too high, which only just passes, but is no better than guessing one value for all. The 16 free-energy barriers to a first reaction on metals were 26% off, mostly too low, which misses (rev-vdW-DF2 was 26% off, mostly too low, and misses). The 14 free-energy barriers to a layer's decomposition on metals were 51% off, mostly too high, which misses, and is no better than guessing one value for all (rev-vdW-DF2 was 50% off, and misses). The worst was four times too high, in a perfect layer that left its fragments no free site, and 3 more layers gave no value. The 10 chances that a precursor reacts at a collision were 4.2 decades off, too high in 8, which misses, and is no better than guessing one value for all (rev-vdW-DF2 was 4.0 decades off, too high in 8, and misses). About half of those references are our estimates from the dose that saturates a face, whereas the calculation is for its best site. The 12 chances that H₂ or CH₄ reacts at a collision with a metal were 1.6 decades off, too high in 12, which passes (rev-vdW-DF2 was 1.0 decades off, too high in 10, and passes). The 43 full layers' densities were 27% off, which misses. On metals the outcome was right for 42 of 43 molecules that react on heating, and 18 of 27 that leave whole, which misses. Another 5 of its slowest cases hadn't ended. No rate was checked for a precursor of Mo, Ru or Hf, on a native oxide, or for any precursor on a layer. The Al₂O₃ slab isn't in its lowest form. The values here count from the slab as it was prepared, unless they say otherwise.", "definitions": "Energies are electronic ones, in eV, with no zero-point term. A binding energy, a top and a reaction energy count from the surface and the molecule apart, and are negative where they lie lower. A reaction's top is its highest saddle, or what stands in for one, and its products may lie higher still. Its barrier is that top above the whole molecule's bound state, as it's given. No barrier was searched between that state and the gas or a path's start, so the desorption barrier is taken as the binding's size. A reaction's values are those of the site where its path was followed, and its product may lie lower at another. A table of the fastest reaction's rates takes each method's own fastest at each temperature. But on a layer each reaction's way in from the gas was followed too, and gives the top where it's the harder step. A layer's loss counts from the intact layer, with any co-reactant apart. It's that of one of the better-held molecules, so a weaker one may go sooner, and the last ones later. A method that has no value for it is given r²SCAN+rVV10's in the fates. Those and the uptakes are a freshly dosed layer's, before any co-reactant. A star marks what is bound to the surface, and ·H a molecule or ligand that has taken up a hydrogen.", "rates": {"about": "Rates are by transition-state theory, from each named method's energies on r²SCAN+rVV10's structures, with a value for each temperature. The spread is the range of the methods' logarithms. rev-vdW-DF2 and optB88-vdW are close kin, so their agreement shows little. Gases are ideal, with their translation, rigid rotation, symmetry number and spin. Calculated vibrations are r²SCAN+rVV10's harmonic ones, of the whole molecule and of the surface's light atoms that it engages. A small imaginary one counts as real, and any under 50 cm⁻¹ is raised to that. Estimated vibrations come from a rule of ours, which turns a gas's rigid motions into soft vibrations and is fitted to calculated ones, so their prefactors are only typical ones. On 919 calculated states, most of them outside that fit, it misses the free energy's thermal part by 12% on average (about 13-fold in a rate at 280 °C), and by far more with bulky ligands, so it's shifted to match a like calculated state where there is one. For a bulky precursor that is bonded or reacting on an insulator's layer, that shift instead comes from fits of ours to how tightly its structure is held, made on about 4,000 calculated states. With each face left out in turn, they miss those states' thermal part by 5% on average (about threefold in a rate at 250 °C). They're less sure in the most crowded states, and at a top that is no saddle. Every site is taken to cover 0.2 nm², to match the calculated one, to ignore its neighbours and to trap each molecule that strikes it while it's empty. Desorption follows from that by detailed balance. “At once” marks a constant over kT/h, about 10¹³ s⁻¹, where this theory fails and no spread is given. A reaction's rate is how fast an unreacted site is converted for good, if that were its only reaction. A product can fall back until its by-product leaves, or until a further step uses it up, which is assumed to take a second. Only the time that a site spends unreacted is counted, so a rate can exceed that step's. A layer's group that leaves as a molecule counts as lost only once it's in the gas. An H atom that splits off an arriving molecule on a metal is assumed not to return. The rate includes the wait for a molecule, so it can't exceed the collisions, and methods that all reach that limit may still differ on the barrier. Tunnelling, other conformers and a weakly bound molecule's free gliding are left out, so the spread isn't the whole error. These are single steps on an ideal face, and not rates of growth.", "celsius": [150, 250, 350], "pressures_Pa": {"precursor": 10, "inhibitor": 100, "co-reactant": 100}}, "surfaces": {"Cu(111)": {"is": "bare Cu(111)", "work_function_eV": {"r²SCAN+rVV10": 4.93}}, "Al₂O₃": {"is": "amorphous Al₂O₃ with 7.2 OH per nm²", "note": "This is one patch of 1.1 nm² of one glass, whose sites differ from each other and from other patches'.", "slab's_band_edges_from_the_vacuum_eV": {"r²SCAN+rVV10": {"highest_filled": -6.72, "lowest_empty": -2.14}, "HSE06-D3(BJ)": {"highest_filled": -7.6, "lowest_empty": -1.92}}}}, "precursor_on_the_clean_surfaces": {"Cu(111)": {"cell": "0.88 nm², 64 atoms before the gas, 4×4 k-points and 510 eV", "whole_molecule": {"held_by": "3 bonds between its Al and the face's Cu and 1 bond between its C and the face's Cu", "shortest_distances_Å": {"its Al to the face's Cu": 2.52, "its C to the face's Cu": 2.2}, "its_most_stretched_bond": "Al–C, by 9%", "binding_energy_eV": {"r²SCAN+rVV10": -1.1, "rev-vdW-DF2": -0.74, "optB88-vdW": -0.77, "spread": "0.36 eV (33%)"}, "vibrations": "calculated", "desorption": {"log10_prefactor_per_second_at_250_C": 17.0, "log10_rate_constant_per_second": {"r²SCAN+rVV10": [4.9, 7.2, 8.8], "rev-vdW-DF2": [9.2, 10.7, 11.7], "optB88-vdW": [8.8, 10.4, 11.5], "spread": [4.3, 3.5, 2.9]}}}, "fastest_reaction_by_r²SCAN+rVV10_at_250_C": {"equation": "AlMe₃ → C₃H₈Al* + H*, by C–H scission", "doubts": ["Some of these results are doubtful; see the notes after them."], "sort": "scission of one of its C–H bonds", "lengths_at_its_top_Å": {"C–H, parting": 1.67}, "bader_charge_of_the_gas's_atoms_at_its_end_e": -0.49, "barrier_eV": {"r²SCAN+rVV10": 1.01, "rev-vdW-DF2": 1.07, "optB88-vdW": 1.19, "spread": "0.18 eV (18%)"}, "top_eV": {"r²SCAN+rVV10": -0.09, "rev-vdW-DF2": 0.33, "optB88-vdW": 0.42, "spread": "0.51 eV"}, "reaction_energy_eV": {"r²SCAN+rVV10": -0.92, "rev-vdW-DF2": -0.43, "optB88-vdW": -0.37, "spread": "0.55 eV (60%)"}, "vibrations": "calculated", "log10_prefactor_per_second_at_250_C": 12.5, "notes_on_the_results": {"doubts": ["By r²SCAN+rVV10 at 250 °C its H could return within a second, so its rate holds only if that H is carried off."]}}, "log10_rate_of_the_fastest_reaction_per_site_per_second": {"r²SCAN+rVV10": [1.7, 1.4, 1.2], "rev-vdW-DF2": [-3.1, -2.6, -2.2], "optB88-vdW": [-4.2, -3.5, -3.0], "spread": [5.9, 4.9, 4.2]}, "other_reactions": [{"equation": "AlMe₃ → AlMe₂* + Me*", "doubts": ["Some of these results are doubtful; see the notes after them."], "r²SCAN+rVV10": {"reaction_energy_eV": -1.12}, "notes_on_the_results": {"doubts": ["At 250 °C its product mostly falls back.", "Another proposed path, which might be lower, came to nothing in DFT."]}}]}, "Al₂O₃": {"cell": "1.11 nm², 111 atoms before the gas, 1×1 k-points and 540 eV", "doubts": ["Some of these results are doubtful; see the notes after them."], "whole_molecule": {"held_by": "1 bond between its Al and the face's O", "shortest_distances_Å": {"its Al to the face's O": 1.9}, "bader_charge_of_the_bound_molecule_e": 0.04, "binding_energy_eV": {"r²SCAN+rVV10": -1.9, "rev-vdW-DF2": -1.61, "optB88-vdW": -1.78, "HSE06-D3(BJ)": -1.93, "ωB97M-V": -1.89, "spread": "0.32 eV (17%)"}, "vibrations": "calculated", "desorption": {"log10_prefactor_per_second_at_250_C": 18.7, "log10_rate_constant_per_second": {"r²SCAN+rVV10": [-2.3, 1.7, 4.4], "rev-vdW-DF2": [1.2, 4.5, 6.8], "optB88-vdW": [-0.9, 2.9, 5.4], "HSE06-D3(BJ)": [-2.7, 1.4, 4.2], "ωB97M-V": [-2.2, 1.8, 4.5], "spread": [3.9, 3.1, 2.6]}}}, "fastest_reaction_by_r²SCAN+rVV10_at_250_C": {"equation": "O–H* + AlMe₃ → O–AlMe₂* + CH₄", "doubts": ["Some of these results are doubtful; see the notes after them."], "sort": "exchange of its Me with the face's O–H", "lengths_at_its_top_Å": {"O–H, parting": 1.27, "Al–C, parting": 2.11, "H–C, forming": 1.4, "Al–O, forming": 3.12}, "barrier_eV": {"r²SCAN+rVV10": 0.37, "rev-vdW-DF2": 0.29, "optB88-vdW": 0.31, "HSE06-D3(BJ)": 0.49, "ωB97M-V": 0.56, "spread": "0.27 eV (73%)"}, "top_eV": {"r²SCAN+rVV10": -1.53, "rev-vdW-DF2": -1.31, "optB88-vdW": -1.48, "HSE06-D3(BJ)": -1.45, "ωB97M-V": -1.33, "spread": "0.22 eV (14%)"}, "reaction_energy_with_the_by_product_in_the_gas_eV": {"r²SCAN+rVV10": -3.37, "rev-vdW-DF2": -3.1, "optB88-vdW": -3.31, "HSE06-D3(BJ)": -3.34, "ωB97M-V": -3.35, "spread": "0.27 eV (8%)"}, "desorption_barrier_of_the_by_product_eV": {"r²SCAN+rVV10": 0.2, "rev-vdW-DF2": 0.19, "optB88-vdW": 0.27, "HSE06-D3(BJ)": 0.23, "ωB97M-V": 0.22, "spread": "0.08 eV (40%)"}, "vibrations": "calculated", "log10_prefactor_per_second_at_250_C": 12.8, "notes_on_the_results": {"doubts": ["Another proposed path, which might be lower, came to nothing in DFT."]}}, "log10_rate_of_the_fastest_reaction_per_site_per_second": {"r²SCAN+rVV10": [4.5, 4.4, 4.4], "rev-vdW-DF2": [4.5, 4.4, 4.4], "optB88-vdW": [4.5, 4.4, 4.4], "HSE06-D3(BJ)": [4.5, 4.4, 4.4], "ωB97M-V": [4.5, 4.4, 4.4], "spread": [0.0, 0.0, 0.0]}, "other_reactions": [{"equation": "AlMe₃ → AlMe₂* + Me*", "doubts": ["Some of these results are doubtful; see the notes after them."], "r²SCAN+rVV10": {"reaction_energy_eV": -1.95}, "notes_on_the_results": {"doubts": ["At 250 °C its product mostly falls back.", "Its reaction energy is that of a lower form of the product, to which no way was calculated."]}}], "notes_on_the_results": {"doubts": ["One of the face's protons moved to, or well towards, another atom under the bound molecule. The binding includes that, and no barrier to it was searched for."]}}}, "inhibitor_on_the_clean_surfaces": {"Cu(111)": {"cell": "0.88 nm², 64 atoms before the gas, 4×4 k-points and 510 eV", "whole_molecule": {"held_by": "no bond or hydrogen bond, going by distances", "shortest_distances_Å": {"its N to the face's Cu": 2.35}, "its_most_stretched_bond": "Si–N, by 3%", "bader_charge_of_the_bound_molecule_e": 0.01, "binding_energy_eV": {"r²SCAN+rVV10": -1.16, "rev-vdW-DF2": -0.77, "optB88-vdW": -0.94, "spread": "0.39 eV (34%)"}, "vibrations": "calculated", "desorption": {"log10_prefactor_per_second_at_250_C": 19.7, "log10_rate_constant_per_second": {"r²SCAN+rVV10": [6.9, 9.4, 11.0], "rev-vdW-DF2": [11.5, "at once", "at once"], "optB88-vdW": [9.5, 11.5, 12.8], "spread": [4.6, null, null]}}}, "fastest_reaction_by_r²SCAN+rVV10_at_250_C": {"equation": "SiMe₂(NMe₂)₂ → C₆H₁₇N₂Si* + H*, by C–H scission", "doubts": ["Some of these results are doubtful; see the notes after them."], "sort": "scission of one of its C–H bonds", "lengths_at_its_top_Å": {"C–H, parting": 1.96}, "bader_charge_of_the_gas's_atoms_at_its_end_e": -0.38, "barrier_eV": {"r²SCAN+rVV10": 1.09, "rev-vdW-DF2": 0.92, "optB88-vdW": 0.98, "spread": "0.17 eV (16%)"}, "top_eV": {"r²SCAN+rVV10": -0.06, "rev-vdW-DF2": 0.15, "optB88-vdW": 0.04, "spread": "0.21 eV"}, "reaction_energy_eV": {"r²SCAN+rVV10": -0.47, "rev-vdW-DF2": -0.07, "optB88-vdW": -0.18, "spread": "0.40 eV (85%)"}, "vibrations": "calculated", "log10_prefactor_per_second_at_250_C": 14.9, "notes_on_the_results": {"doubts": ["By r²SCAN+rVV10 at 250 °C its H could return within a second, so its rate holds only if that H is carried off.", "Its reaction energy is that of a lower form of the product, to which no way was calculated."]}}, "log10_rate_of_the_fastest_reaction_per_site_per_second": {"r²SCAN+rVV10": [1.8, 1.5, 1.3], "rev-vdW-DF2": [-0.7, -0.6, -0.5], "optB88-vdW": [0.6, 0.5, 0.4], "spread": [2.5, 2.1, 1.8]}, "other_reactions": [{"equation": "SiMe₂(NMe₂)₂ → SiMe₂(NMe₂)* + NMe₂*", "doubts": ["Some of these results are doubtful; see the notes after them."], "r²SCAN+rVV10": {"reaction_energy_eV": -0.65}, "notes_on_the_results": {"doubts": ["At 250 °C its product mostly falls back.", "Another proposed path, which might be lower, came to nothing in DFT.", "On its path the molecule comes near its periodic image, so the values include that contact.", "Its reaction energy is that of a lower form of the product, to which no way was calculated."]}}]}, "Al₂O₃": {"cell": "1.11 nm², 111 atoms before the gas, 1×1 k-points and 540 eV", "whole_molecule": {"held_by": "1 bond between its N and the face's Al and 1 hydrogen bond between its N and the face's H", "shortest_distances_Å": {"its N to the face's Al": 2.14, "its N to the face's H": 1.72}, "its_most_stretched_bond": "Si–N, by 6%", "bader_charge_of_the_bound_molecule_e": 0.06, "binding_energy_eV": {"r²SCAN+rVV10": -1.41, "rev-vdW-DF2": -1.26, "optB88-vdW": -1.57, "HSE06-D3(BJ)": -1.4, "ωB97M-V": -1.52, "spread": "0.31 eV (22%)"}, "vibrations": "calculated", "desorption": {"log10_prefactor_per_second_at_250_C": 21.1, "log10_rate_constant_per_second": {"r²SCAN+rVV10": [6.0, 8.9, 10.8], "rev-vdW-DF2": [7.7, 10.3, 12.0], "optB88-vdW": [4.1, 7.4, 9.6], "HSE06-D3(BJ)": [6.1, 9.0, 10.9], "ωB97M-V": [4.6, 7.8, 9.9], "spread": [3.6, 2.9, 2.4]}}}, "fastest_reaction_by_r²SCAN+rVV10_at_250_C": {"equation": "O–H* + SiMe₂(NMe₂)₂ → O–SiMe₂(NMe₂)* + HNMe₂", "sort": "exchange of its NMe₂ with the face's O–H", "lengths_at_its_top_Å": {"O–H, parting": 1.28, "H–N, forming": 1.19, "Si–O, forming": 2.71}, "barrier_eV": {"r²SCAN+rVV10": 0.86, "rev-vdW-DF2": 0.81, "optB88-vdW": 0.89, "HSE06-D3(BJ)": 0.98, "ωB97M-V": 1.01, "spread": "0.20 eV (23%)"}, "top_eV": {"r²SCAN+rVV10": -0.55, "rev-vdW-DF2": -0.45, "optB88-vdW": -0.68, "HSE06-D3(BJ)": -0.42, "ωB97M-V": -0.51, "spread": "0.26 eV (47%)"}, "desorption_barrier_of_the_by_product_eV": {"r²SCAN+rVV10": 0.49, "rev-vdW-DF2": 0.39, "optB88-vdW": 0.53, "HSE06-D3(BJ)": 0.47, "ωB97M-V": 0.49, "spread": "0.14 eV (29%)"}, "vibrations": "calculated", "log10_prefactor_per_second_at_250_C": 11.7}, "log10_rate_of_the_fastest_reaction_per_site_per_second": {"r²SCAN+rVV10": [1.9, 0.7, -0.1], "rev-vdW-DF2": [0.8, -0.2, -0.8], "optB88-vdW": [2.3, 2.0, 1.0], "HSE06-D3(BJ)": [0.4, -0.4, -1.1], "ωB97M-V": [0.8, 0.4, -0.3], "spread": [1.9, 2.4, 2.1]}, "other_reactions": [{"equation": "SiMe₂(NMe₂)₂ → SiMe₂(NMe₂)* + NMe₂*, with one of the face's OH pulled off it and onto the Si in the product's settled form, so that the unit has no bond to the face", "doubts": ["Some of these results are doubtful; see the notes after them."], "r²SCAN+rVV10": {"reaction_energy_eV": -1.44}, "notes_on_the_results": {"doubts": ["One of its bonds parts where no saddle was located, so its saddle is that of another stage.", "Its product is a neutral SiC₄H₁₃NO with no bond to the face, which could desorb. That wasn't calculated, so its rate isn't that of anything's staying, and leaves out any escape before that product falls back.", "Its reaction energy is that of a lower form of the product, to which no way was calculated."]}}]}}, "inhibitor_layers": {"Cu(111)": {"form": "a layer of SiC₆H₁₇N₂ from SiMe₂(NMe₂)₂, held by C–Cu bonds (SiMe₂(NMe₂)₂ → SiC₆H₁₇N₂* + ½ H₂)", "molecules_in_the_cell": 3, "molecules_per_nm2": 2.0, "height_Å": 6.1, "bonds_to_the_face": {"C–Cu": {"for_each_molecule": 1.7, "mean_Å": 2.16}, "N–Cu": {"for_each_molecule": 0.7, "mean_Å": 2.19}}, "share_of_the_face_hidden_from_above": 0.95, "widest_opening_from_above_Å": 1.1, "widest_opening_with_one_missing_Å": 5.5, "energy_of_adding_the_first_eV": {"r²SCAN+rVV10": -0.42, "rev-vdW-DF2": 0.03, "optB88-vdW": -0.05, "spread": "0.45 eV (107%)"}, "notes_on_the_results": {"doubts": ["By r²SCAN+rVV10 this form wouldn't be taken up in 100 s at 100 Pa and then stay for a second, between 100 and 300 °C, so the layer may not form.", "At 200 °C, with the inhibitor at 100 Pa and what it gives off at 0.1 Pa, this layer's free energy is about 1.4 eV a cell above that of the clean face, by r²SCAN+rVV10 and a lone molecule's thermal terms. So it would fill only with more of the inhibitor, or less of that gas."]}}, "Al₂O₃": {"form": "a layer of SiC₄H₁₂N from SiMe₂(NMe₂)₂, held by Si–O bonds, in place of some of the face's H (SiMe₂(NMe₂)₂ + H* → SiC₄H₁₂N* + C₂H₇N)", "molecules_in_the_cell": 2, "molecules_per_nm2": 1.8, "height_Å": 3.6, "bonds_to_the_face": {"Si–O": {"for_each_molecule": 1.0, "mean_Å": 1.65}}, "hydrogen_bonds": {"the face's O–H to its N": {"for_each_molecule": 1.0, "mean_Å": 2.12}}, "share_of_the_face_hidden_from_above": 0.73, "widest_opening_from_above_Å": 3.0, "widest_opening_with_one_missing_Å": 7.0, "face's_protons_left_in_the_cell": {"O–H": 6}, "energy_of_adding_the_first_eV": {"r²SCAN+rVV10": -1.49, "rev-vdW-DF2": -1.36, "optB88-vdW": -1.55, "HSE06-D3(BJ)": -1.55, "ωB97M-V": -1.46, "spread": "0.19 eV (13%)"}, "loss_by_heat": {"equation": "C₄H₁₂NOSi* + H* → C₄H₁₃NOSi", "doubts": ["Some of these results are doubtful; see the notes after them."], "top_eV": {"r²SCAN+rVV10": 0.45, "rev-vdW-DF2": 0.39, "optB88-vdW": 0.4, "HSE06-D3(BJ)": 0.48, "ωB97M-V": 0.55, "spread": "0.16 eV (36%)"}, "note": "In r²SCAN+rVV10 its top is crossed far faster than this, and the rate is set by the escape of what leaves.", "reaction_energy_with_the_by_product_adsorbed_eV": {"r²SCAN+rVV10": 0.38, "rev-vdW-DF2": 0.32, "optB88-vdW": 0.3, "HSE06-D3(BJ)": 0.41, "ωB97M-V": 0.39, "spread": "0.11 eV (29%)"}, "reaction_energy_with_the_by_product_in_the_gas_eV": {"r²SCAN+rVV10": 1.76, "rev-vdW-DF2": 1.56, "optB88-vdW": 1.81, "HSE06-D3(BJ)": 1.86, "ωB97M-V": 1.78, "spread": "0.30 eV (17%)"}, "vibrations": "calculated", "log10_rate_per_molecule_per_second": {"r²SCAN+rVV10": [-0.3, 3.5, 6.0], "rev-vdW-DF2": [2.1, 5.4, 7.7], "optB88-vdW": [-0.9, 3.0, 5.6], "HSE06-D3(BJ)": [-1.5, 2.5, 5.2], "ωB97M-V": [-0.5, 3.3, 5.9], "spread": [3.6, 2.9, 2.5]}, "notes_on_the_results": {"doubts": ["The layer is crowded, in that its weakest molecule gains 0.3 eV less than a lone one in r²SCAN+rVV10. Any one molecule's loss can relieve that, so a fast loss may only thin the layer."]}}, "loss_by_H₂O": {"equation": "C₄H₁₂NOSi* + H₂O → C₄H₁₃NOSi + OH*", "doubts": ["Some of these results are doubtful; see the notes after them."], "top_eV": {"r²SCAN+rVV10": 0.3, "rev-vdW-DF2": 0.44, "optB88-vdW": 0.41, "HSE06-D3(BJ)": 0.47, "ωB97M-V": 0.41, "spread": "0.17 eV (57%)"}, "reaction_energy_with_the_by_product_in_the_gas_eV": {"r²SCAN+rVV10": 0.99, "rev-vdW-DF2": 0.95, "optB88-vdW": 1.17, "HSE06-D3(BJ)": 1.11, "ωB97M-V": 1.06, "spread": "0.22 eV (22%)"}, "vibrations": "calculated", "log10_rate_per_molecule_per_second": {"r²SCAN+rVV10": [-3.0, -1.5, -1.0], "rev-vdW-DF2": [-4.1, -2.9, -2.1], "optB88-vdW": [-5.1, -2.8, -1.9], "HSE06-D3(BJ)": [-4.5, -3.1, -2.3], "ωB97M-V": [-3.9, -2.5, -1.8], "spread": [2.1, 1.6, 1.3]}, "notes_on_the_results": {"doubts": ["The layer is crowded, in that its weakest molecule gains 0.3 eV less than a lone one in r²SCAN+rVV10. Any one molecule's loss can relieve that, so a fast loss may only thin the layer."]}}}}, "precursor_on_a_full_layer": {"Cu(111)": "It wasn't calculated, since this layer isn't shown to stay at any of these temperatures, by any of the methods.", "Al₂O₃": {"note": "These take the layer as given, though r²SCAN+rVV10 doesn't show it to stay at 250 or 350 °C.", "cell": "1.11 nm², with 145 atoms in the slab and its layer, 1×1 k-points and a cutoff of 540 eV", "whole_molecule": {"held_by": "bonding of its Al to the face's O", "shortest_distances_Å": {"its Al to the face's O": 1.87}, "height_of_its_Al_above_the_undisturbed_layer's_highest_heavy_atom_Å": -1.1, "bader_charge_of_the_bound_molecule_e": 0.03, "binding_energy_eV": {"r²SCAN+rVV10": -1.7, "rev-vdW-DF2": -1.48, "optB88-vdW": -1.7, "HSE06-D3(BJ)": -1.69, "ωB97M-V": -1.67, "spread": "0.22 eV (13%)"}, "vibrations": "estimated", "desorption": {"log10_prefactor_per_second_at_250_C": 18.9, "log10_rate_constant_per_second": {"r²SCAN+rVV10": [-0.1, 3.5, 6.0], "rev-vdW-DF2": [2.6, 5.7, 7.8], "optB88-vdW": [-0.1, 3.6, 6.0], "HSE06-D3(BJ)": [0.0, 3.6, 6.1], "ωB97M-V": [0.2, 3.8, 6.2], "spread": [2.7, 2.2, 1.8]}}}, "fastest_reaction_by_r²SCAN+rVV10_at_250_C": {"equation": "O–H* + AlMe₃ → O–AlMe₂* + CH₄", "sort": "exchange of its Me with the face's O–H", "lengths_at_its_top_Å": {"O–H, parting": 1.09, "Al–C, parting": 2.23, "H–C, forming": 1.58, "Al–O, forming": 1.87}, "barrier_eV": {"r²SCAN+rVV10": 1.09, "rev-vdW-DF2": 1.03, "optB88-vdW": 1.1, "HSE06-D3(BJ)": 1.13, "ωB97M-V": 1.18, "spread": "0.15 eV (14%)"}, "reaction_energy_with_the_by_product_in_the_gas_eV": {"r²SCAN+rVV10": -2.41, "rev-vdW-DF2": -2.24, "optB88-vdW": -2.38, "HSE06-D3(BJ)": -2.33, "ωB97M-V": -2.38, "spread": "0.17 eV (7%)"}, "desorption_barrier_of_the_by_product_eV": {"r²SCAN+rVV10": 0.22, "rev-vdW-DF2": 0.15, "optB88-vdW": 0.28, "HSE06-D3(BJ)": 0.2, "ωB97M-V": 0.27, "spread": "0.13 eV (59%)"}, "vibrations": "calculated and estimated", "log10_prefactor_per_second_at_250_C": 12.2}, "log10_rate_of_the_fastest_reaction_per_site_per_second": {"r²SCAN+rVV10": [0.1, 2.3, 2.3], "rev-vdW-DF2": [0.8, 1.7, 1.1], "optB88-vdW": [0.0, 2.3, 2.3], "HSE06-D3(BJ)": [-0.4, 2.0, 2.0], "ωB97M-V": [-0.9, 1.5, 1.5], "spread": [1.7, 0.8, 1.2]}}}, "precursor_on_a_layer_with_one_molecule_missing": {"Cu(111)": "It wasn't calculated, since this layer isn't shown to stay at any of these temperatures, by any of the methods.", "Al₂O₃": {"note": "These take the layer as given, though r²SCAN+rVV10 doesn't show it to stay at 250 or 350 °C.", "cell": "1.11 nm², with 128 atoms in the slab and its layer, 1×1 k-points and a cutoff of 540 eV", "doubts": ["Some of these results are doubtful; see the notes after them."], "whole_molecule": {"held_by": "bonding of its Al to the face's O", "shortest_distances_Å": {"its Al to the face's O": 1.91}, "height_of_its_Al_above_the_undisturbed_layer's_highest_heavy_atom_Å": -0.5, "bader_charge_of_the_bound_molecule_e": 0.02, "binding_energy_eV": {"r²SCAN+rVV10": -1.81, "rev-vdW-DF2": -1.57, "optB88-vdW": -1.75, "HSE06-D3(BJ)": -1.85, "ωB97M-V": -1.78, "spread": "0.28 eV (15%)"}, "vibrations": "estimated", "desorption": {"log10_prefactor_per_second_at_250_C": 17.7, "log10_rate_constant_per_second": {"r²SCAN+rVV10": [-2.4, 1.4, 4.0], "rev-vdW-DF2": [0.4, 3.7, 6.0], "optB88-vdW": [-1.7, 2.0, 4.5], "HSE06-D3(BJ)": [-2.9, 1.1, 3.8], "ωB97M-V": [-2.0, 1.8, 4.3], "spread": [3.3, 2.6, 2.2]}}}, "fastest_reaction_by_r²SCAN+rVV10_at_250_C": {"equation": "O–H* + AlMe₃ → O–AlMe₂* + CH₄", "doubts": ["Some of these results are doubtful; see the notes after them."], "sort": "exchange of its Me with the face's O–H", "lengths_at_its_top_Å": {"O–H, parting": 1.29, "Al–C, parting": 2.15, "H–C, forming": 1.35, "Al–O, forming": 2.88}, "barrier_eV": {"r²SCAN+rVV10": 0.75, "rev-vdW-DF2": 0.75, "optB88-vdW": 0.8, "HSE06-D3(BJ)": 0.83, "ωB97M-V": 0.88, "spread": "0.13 eV (17%)"}, "reaction_energy_with_the_by_product_in_the_gas_eV": {"r²SCAN+rVV10": -2.79, "rev-vdW-DF2": -2.53, "optB88-vdW": -2.67, "HSE06-D3(BJ)": -2.77, "ωB97M-V": -2.77, "spread": "0.26 eV (9%)"}, "desorption_barrier_of_the_by_product_eV": {"r²SCAN+rVV10": 0.26, "rev-vdW-DF2": 0.24, "optB88-vdW": 0.34, "HSE06-D3(BJ)": 0.29, "ωB97M-V": 0.29, "spread": "0.10 eV (38%)"}, "vibrations": "calculated and estimated", "log10_prefactor_per_second_at_250_C": 11.3, "notes_on_the_results": {"doubts": ["Other bonds changed too, or an inhibitor was pushed up, and the energies include that."]}}, "log10_rate_of_the_fastest_reaction_per_site_per_second": {"r²SCAN+rVV10": [3.3, 4.3, 4.4], "rev-vdW-DF2": [3.4, 4.3, 4.1], "optB88-vdW": [2.8, 4.1, 4.3], "HSE06-D3(BJ)": [2.4, 4.0, 4.3], "ωB97M-V": [1.9, 3.6, 4.2], "spread": [1.5, 0.7, 0.3]}, "other_reactions": [{"equation": "AlMe₃ → AlMe₂* + Me*", "doubts": ["Some of these results are doubtful; see the notes after them."], "r²SCAN+rVV10": {"reaction_energy_eV": -1.93}, "notes_on_the_results": {"doubts": ["At 250 °C its product mostly falls back.", "Other bonds changed too, or an inhibitor was pushed up, and the energies include that."]}}], "notes_on_the_results": {"doubts": ["A proton of the surface has already moved in the bound state, from which no path was searched, so a barrier from it is an upper limit, and a rate that waits on it a lower one.", "Other bonds changed too, or an inhibitor was pushed up, and the energies include that."]}}}, "comparison": {"about": "These are calculated steps on ideal slabs, and no forecast of whether or where a film grows, even where the methods agree. A rule that we built on such steps called 22 of 50 published cases of selective deposition rightly (44%), where always saying “no selectivity” gets 25. What follows comes from the same states as the rates above. The precursor's uptake is how often an empty site gains it for at least a second. Where the bound molecule stays that long, every collision is assumed to count, less any that a calculated saddle before that state turns back. Otherwise it's the collisions times the chance of its likeliest reaction that leaves its central atom there. It has a range where a product can fall back or carry that atom off, or where the whole molecule, if it ignored its neighbours, would fill most sites but leaves within a second, as the further step that uses that state up takes a second or no time. Where r²SCAN+rVV10 has a by-product leave within that second, its calculated exit is the further step, and gives no range. By our own criterion the inhibitor stays where a lone molecule takes the layer's form within 100 s at 100 Pa, and then can't return to the gas within a second. A form that loses an H to a metal, or an acidic one to a bare metallic nitride's N or a metal's adsorbed O (whose hop to the metal is assumed), stays instead unless it's over 0.2 eV uphill in free energy, with that H adsorbed or gone as H₂ at 0.1 Pa, and always where we lack the H's energy. The layer is then taken to be complete, unless heat removes one of its molecules, or takes one over the top of a scission on a metal (other than a β hydrogen's), within a second, which may only thin it, and the precursor then has no rate. Nor has it where a form that wouldn't last crosses such a top, or loses one of two fragments other than H, sooner than it returns to the gas. Otherwise, where no form stays the surface is taken to be clean, though a few molecules may still break there, and where only another form does, whose layer wasn't calculated, the precursor has no rate. A layer is full by our own cut-off on what a further molecule gains, and a missing molecule's site is as it was before the inhibitor came. Further bonds, cross-links and reactions of a molecule's leftover ligands are left out, and only a few sorts of loss were searched. A form that has given off a by-product is assumed not to return, though on a hydroxylated oxide it might, by taking a neighbouring OH's proton.", "the_inhibitor's_fate": {"Cu(111)": {"r²SCAN+rVV10": ["has no known fate (its layer's energies and a lone molecule's disagree)", "doesn't stay", "doesn't stay"], "rev-vdW-DF2": ["doesn't stay", "doesn't stay", "doesn't stay"], "optB88-vdW": ["doesn't stay", "doesn't stay", "doesn't stay"]}, "Al₂O₃": {"r²SCAN+rVV10": ["stays", "thins or decomposes", "thins or decomposes"], "rev-vdW-DF2": ["thins or decomposes", "thins or decomposes", "thins or decomposes"], "optB88-vdW": ["stays", "thins or decomposes", "thins or decomposes"], "HSE06-D3(BJ)": ["stays", "thins or decomposes", "thins or decomposes"], "ωB97M-V": ["stays", "thins or decomposes", "thins or decomposes"]}}, "log10_of_the_precursor's_uptake_on_Cu(111)_over_that_on_Al₂O₃": {"without the inhibitor": {"r²SCAN+rVV10": ["-2.6 to 0.0", "-3.0 to 0.0", "-3.2 to 0.0"], "rev-vdW-DF2": ["-7.6 to 0.0", "-7.1 to -0.1", "-6.6 to -0.5"], "optB88-vdW": ["-8.7 to 0.0", "-7.9 to -0.2", "-7.4 to -0.5"], "spread": [6.1, 4.9, 4.2]}}, "at_250_C": {"the inhibitor": "By r²SCAN+rVV10, on Cu(111) the inhibitor doesn't stay, and on Al₂O₃ it thins or decomposes. On Al₂O₃ heat removes a better-held molecule of the layer in about 10^-3 s (C₄H₁₂NOSi* + H* → C₄H₁₃NOSi, +1.8 eV). What that leaves can differ from the calculated gap. On Al₂O₃ H₂O removes a better-held molecule of the layer in about 10^2 s (C₄H₁₂NOSi* + H₂O → C₄H₁₃NOSi + OH*, +1.0 eV), which may only thin it, as it's crowded. What that leaves can differ from the calculated gap.", "without the inhibitor": "By r²SCAN+rVV10, on Cu(111) the precursor is taken up by reacting (AlMe₃ → C₃H₈Al* + H*, by C–H scission), at about 10^1 s⁻¹, or at about 10^4 s⁻¹ if the product of another path (AlMe₃ → AlMe₂* + Me*), which can fall back, is used up at once. On Cu(111) that holds only if the H that it loses doesn't return. On Al₂O₃ the precursor is taken up by reacting (O–H* + AlMe₃ → O–AlMe₂* + CH₄), at about 10^4 s⁻¹. Its calculated uptake is left undecided between the two by all 3 methods. It's over 1 s⁻¹ on both by r²SCAN+rVV10."}}, "run_times": {"about": "Measured hours of all the calculations that this pair draws on, most of which other records share. A card is a GPU.", "programs": ["dft", "dft", "PET-MAD-S 1.6.0", "simple-dftd3 1.7"], "r²SCAN+rVV10": {"core_hours": 954.33}, "rev-vdW-DF2": {"core_hours": 73.42}, "optB88-vdW": {"core_hours": 73.48}, "HSE06-D3(BJ)": {"core_hours": 22.38, "card_hours": 0.2}, "ωB97M-V": {"core_hours": 36.16, "card_hours": 0.32}, "searches, and other runs": {"core_hours": 561.51, "card_hours": 0.25}}}